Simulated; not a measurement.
{"fragment": "TaBr5", "formula": "TaBr5", "covered_by": "Ta*, 27 in the cell, or 17.7 a nm²", "face": "TaSi₂(10-12)", "about": "Part of a network of reactions for the thermal atomic layer deposition of TaSi2 on itself. The slab was cut from the crystal at rev-vdW-DF2's lattice (a = 4.800, c = 6.586 Å), and is 7.6 Å thick, with its lowest 52% of atoms held and Si outermost. In rev-vdW-DF2 it had the lowest surface energy of 24 endings of 6 low-index faces that aren't polar, each in its smallest cell, at chemical potentials midway between those of the film's equilibria with its two neighbouring solids. In rev-vdW-DF2's tests of this slab with Cl, CO and an adatom, a finer k-mesh than the energies' moved an energy of adsorption by up to 0.009 eV (0.6%), a wider cell (where the site was the same) by 0.01 eV (0.7%), and more held layers by 0.06 eV (3.8%), where the percentages are of those energies' mean size.", "method": "Plane-wave PAW DFT in our DFT code. rev-vdW-DF2 made the structures and vibrations, from starts that learned potentials proposed, and r²SCAN+rVV10, optB88-vdW and RPBE are single points on those structures. optB88-vdW is close kin to rev-vdW-DF2, so their agreement shows little. RPBE has no dispersion, so it binds large fragments too weakly, to the slab and to each other. A star marks what is adsorbed. Energies are electronic, with no zero-point energy unless they say so. PET-MAD ran with D3 dispersion. The slab is Ta27Si60, with its lowest 45 atoms held, in a cell of 1.53 nm² by 27.5 Å, with a dipole correction. Its k-mesh is 2×2 shifted for structures and 3×3 shifted for energies, which are extrapolated from a Gaussian smearing of 0.2 eV. Each energy had a search for lower electronic states. rev-vdW-DF2's also tested for a magnet, and the other methods have spin only where it found one. In a bond or a structure the slab's atoms are marked (s) and the layer's (l), and z is from the slab's highest atom under the layer alone. Atoms count as bonded within 1.22 times the sum of their covalent radii plus 0.1 Å, and hollows of different stacking aren't told apart. Wavenumbers are with the slab held still, so by the reduced mass the stretch of a bond to one of its atoms is too low, by up to about half where that atom is much the lighter. The layer is held still too, so the stretch of a heavy atom's bond to one of its light atoms can be several times too low. The layer serves as the surface. Its atoms stay near their places in the lowest arrangement found in which all touch the slab, and none of the slab's moves by over about 1.8 Å. Each energy is taken against that layer alone. Whatever the equation names is added to the whole layer. Whether such a layer would form, or last at a process's temperature, isn't tested here.", "the_layer_alone_in_rev-vdW-DF2": {"copies_by_their_bonds": {"Ta to 1 Si": 9, "Ta to 3 Si and 1 Ta": 4, "Ta to 3 Si and 2 Ta": 3, "Ta to 2 Si and 1 Ta": 3, "Ta to 4 Si and 3 Ta": 3, "Ta to 5 Si and 2 Ta": 3, "Ta to 2 Si": 2}, "contacts_of_bonding_length_between_copies": {"Ta–Ta": 88}, "it_rebuilds_the_face": "It moves atoms of the slab by up to about 1.7 Å."}, "known_errors": ["Against 9 binding energies of H, O and small molecules on Ru, Rh and Ir, derived from measurements, the mean absolute error was 0.33 eV (29% of the mean size) in rev-vdW-DF2, 0.49 (43%) in r²SCAN+rVV10, 0.33 (29%) in optB88-vdW and 0.29 (25%) in RPBE. In rev-vdW-DF2, all of them were too strong. RPBE's error is mostly that of NH₃ and two alkanes, which it binds too weakly or not at all. In rev-vdW-DF2, 7 differences between them of over 0.2 eV (0.61 on average) were 25% off, and 100% had the right sign. So rev-vdW-DF2 missed our pass mark (0.2 eV and 25%, with differences under 50% off and 85% right in sign). Trends between faces are barely tested. No measured case had a halogen, a precursor or a large ligand, or was on Mo or a compound.", "In all 26 whole reactions that were checked against tabulated enthalpies (of metal halides, carbonyls and RuO₄), all four methods put the way from the gaseous precursor to the film too far uphill, by a mean 1.6 to 1.9 eV a molecule (47% to 57% of the mean size). Their spread doesn't show this error, and how it's shared among the steps is unknown.", "That check is of clean faces. Among spectators only two values were checked, water's binding among O on Ru and CO's barrier to burning among O on Rh (with 0.44 of a layer, against the measured 0.5), and the mean absolute error was 0.18 eV (20% of the mean size) in rev-vdW-DF2, 0.33 (37%) in r²SCAN+rVV10, 0.18 (21%) in optB88-vdW and 0.27 (30%) in RPBE. These are too few for a pass.", "A lower arrangement may exist. A fragment that is no step's reactant has seldom had such a start.", "Of 161 random states and tops on covered faces, a search twice as long from another seed found one lower by over 0.1 eV for 29 (18%), by 1.12 eV at most, and only a higher one for 25. It found one for 1 of the 2 that had none.", "In 14 random cases with no spin in the narrower cells, VASP's r²SCAN+rVV10 gave the saddles' heights over their two ends within 0.008 eV of this program's on average (1.0% of their mean size), and 0.04 eV at worst."], "search": "The learned potential PET-MAD relaxed 112 starts, and then 96 changes to the lowest. The starts brought the free molecule down onto the layer, and as that could bond its centre to the surface, 72 more were docked. Another learned potential relaxed the lowest again, with more starts. DFT relaxed 2 of the proposed structures.", "reaction": "TaBr5(g) → TaBr5*", "its_energy_eV": {"covered": {"r²SCAN+rVV10": -7.21, "optB88-vdW": -6.48, "RPBE": -4.81, "signs": "agree"}}, "in_rev-vdW-DF2": {"bonded": "Ta to 4 Ta; Br to 1 Ta (×3); Br to 2 Ta", "bonds_to_the_slab_Å": {"Ta1–Ta(l)": [2.81, 2.88, 3.09, 3.12], "Br2–Ta(l)": [2.59], "Br3–Ta(l)": [2.57], "Br4–Ta(l)": [2.67, 2.78], "Br5–Ta(l)": [2.55]}, "own_bonds_Å": {"Ta1–Br2": 2.64, "Ta1–Br3": 2.69, "Ta1–Br4": 2.79, "Ta1–Br5": 2.66, "Ta1–Br6": 2.61}, "bader_charge_e": -1.57, "bader_charges_e": {"Ta1": 1.16, "Br2": -0.52, "Br3": -0.54, "Br4": -0.58, "Br5": -0.52, "Br6": -0.57}, "work_function_eV": {"the_layer_alone": 4.36, "with_it": 5.02}, "wavenumbers_cm-1": "34 40 45 47 66 73 90 91 101 113 124 130 144 149 182 188 191 200", "structure_Å": "Ta1 0.00 0.00 4.15; Br2 -1.73 1.86 4.89; Br3 -1.84 -1.91 4.61; Br4 2.11 -1.70 3.52; Br5 1.95 1.73 4.63; Br6 0.55 -0.67 6.61; Ta(l) 0.59 -0.70 1.42; Ta(l) 1.26 2.07 2.19; Ta(l) -1.46 1.57 2.33; Ta(l) -1.94 -1.28 2.12; Ta(l) 3.47 -1.84 1.22"}, "notes": ["So that value says nothing of the layer's effect, and isn't given."], "doubts": ["Some of these results are doubtful; see the notes after them."], "notes_on_the_results": {"doubts": ["TaBr5* moves distant atoms of the slab or the layer by up to 1.01 Å, so its energy may include a change of the face itself.", "In rev-vdW-DF2 1 of 2 starts of TaBr5* didn't stay as they were. The lowest of those became TaBr4* + Br*, 0.43 eV below the given state, which may be short-lived.", "On PET-MAD 100 of 112 starts of TaBr5* broke up, so it may split as it lands. Its state is only the lowest that stayed whole."]}, "run_times": ["a search for a fragment's layers with the learned potential PET-MAD (117 atoms): 2,686 s on 16 vCPUs (AMD EPYC).", "anneals by molecular dynamics, and relaxations with a learned potential, and not DFT (114 atoms): 105 s on one shared H100.", "relaxations with a learned potential, and not DFT, 2 runs (114 to 120 atoms): 2 to 21 s each on one shared H100.", "rev-vdW-DF2 relaxation of a slab in our DFT code, 7 runs (114 to 120 atoms): 180 to 640 s each on 16 vCPUs (AMD EPYC, Intel Xeon).", "rev-vdW-DF2 single point on a slab in our DFT code, with a search for lower electronic states, 2 runs (114 atoms): 65 to 702 s each on 16 vCPUs (AMD EPYC).", "a search for a fragment's poses with the learned potential PET-MAD (120 atoms): 2,201 s on 16 vCPUs (AMD EPYC).", "a run of our DFT code that needed more memory, 2 runs (114 to 120 atoms): 266 to 520 s each on 16 vCPUs (AMD EPYC).", "rev-vdW-DF2 single point on a slab in our DFT code, with a search for lower electronic states, 2 runs (114 to 120 atoms): 327 to 350 s each on 32 vCPUs (AMD EPYC).", "r²SCAN+rVV10 single point on a slab in our DFT code, with a search for lower electronic states, 2 runs (114 to 120 atoms): 786 to 1,279 s each on 16 vCPUs (Intel Xeon).", "optB88-vdW single point on a slab in our DFT code, with a search for lower electronic states, 2 runs (114 to 120 atoms): 118 to 466 s each on 16 vCPUs (AMD EPYC, Intel Xeon).", "RPBE single point on a slab in our DFT code, with a search for lower electronic states, 2 runs (114 to 120 atoms): 114 to 189 s each on 16 vCPUs (AMD EPYC).", "rev-vdW-DF2 force constants of an adsorbate by finite differences in our DFT code (120 atoms): 2,022 s on 16 vCPUs (Intel Xeon)."]}